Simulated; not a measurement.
{"material": "amorphous SiO₂/largely crystalline HfO₂ with an oxide layer of 75% Be and 25% In", "family": "dipole layers between amorphous silica and largely crystalline hafnia", "design": {"dopant": "In", "codopant": "Be", "share": 75}, "added_cations_1e14_per_cm2": {"Be": 5.44, "In": 1.81}, "method": "Learned potentials made this structure. NEP89 quenched the two films, and PET-MAD relaxed them, and then, with every mass set to 25 u, melted the middle of the stack at 5000 K, held it at 3200 K for 4.5 ps, cooled it to 1400 K in 9 ps and then to 100 K, and relaxed it. r²SCAN at 500 eV (PAW, Γ point, dipole correction) then relaxed it for up to 12 steps, towards 0.12 eV/Å. Atoms tagged 0 stayed where the potentials put them, and those tagged 2 moved as one body. The undoped stacks' and crystalline oxides' values were calculated beforehand in the DFT code, with the same PAW files. A threshold shift is the vacuum step of a blank, which is the same stack with a layer of HfO₂, less this stack's.", "check_against_measurements": "This method missed its check: for six elements, differences between mean shifts were 0.32 V off, where 0.25 was allowed and predicting no change gives 0.44. That supports a large change's direction, and not its size. The other quantities are unchecked. No measured shift was compared for Be. No measured shift was compared for In.", "limits": "There is no silicon channel, gate metal or fixed charge, and the layer was put at the interface by hand. The potentials have no explicit long-range electrostatics. PET-MAD's energies favour large dipoles more than r²SCAN's do, so it probably exaggerates differences between layers. The slab's free faces can set its gap. The melt's height is fixed by an assumed volume for each oxide, which the added thickness mostly repeats.", "note": "This is one small glass. Its step scatters from glass to glass by 0.6 to 1.2 V, depending on the layer, so only the mean of many is a prediction. A state's shares are as the DFT code divides it among the atoms, and another division would give other shares.", "zero_of_the_shifts": "The blank only adds HfO₂ to HfO₂, which should shift nothing, yet its vacuum step lies 0.26 ± 0.05 V from that of the stack with no layer, for an unknown cause. So the zero of these shifts is unsure by about that much, and those from the blank were mostly more negative than the measured ones.", "threshold_shift_of_all_cells_V": {"mean": 0.143, "standard_error": 0.076, "cells": 128, "mean_from_the_stack_with_no_layer": 0.407}, "r2SCAN": {"vacuum_step_hafnia_less_silica_eV": -1.625, "slab_gap_eV": 4.106, "highest_filled_state_shares": {"Si": 0.01, "O": 0.93, "Hf": 0.03, "Be": 0.03, "In": 0.0}, "lowest_empty_state_shares": {"Si": 0.0, "O": 0.41, "Hf": 0.56, "Be": 0.0, "In": 0.03}, "threshold_shift_V": -0.35, "largest_force_left_eV_per_angstrom": 0.067, "dopants": {"Be": {"effective_coordination_number": 3.55, "oxygen_bond_angstrom": 1.612, "share_of_its_oxygens_on_Si": 0.29, "share_of_its_oxygens_on_Hf": 0.71}, "In": {"effective_coordination_number": 5.21, "oxygen_bond_angstrom": 2.141, "share_of_its_oxygens_on_Si": 0.27, "share_of_its_oxygens_on_Hf": 0.73}}, "Si_O_Si_bridges": 44, "oxygens_on_one_Si": 9, "O_O_bonds": 0}, "structure_from_the_learned_potentials": {"cell_angstrom": [10.5, 10.5, 28.0], "elements": "Si Si O O O Si O Si Si O O Si O O Si O O O O O O Si O O Si Si Si Si O O O Si O O O O Si O Si O O O O O Si O O O Si O O Si O Si O O Si O O O Si O Si O O O O O Si O Si O O O O Hf O Hf O Hf O O Hf O Hf Hf O O Hf O O O Hf O Hf O Hf O O O Hf O Hf O Hf Hf O Hf O O O O O O O O O O O O Hf O O O O Hf Hf O O Hf O O O Hf Hf Hf O Hf O O Hf O O O O Be Be O O Be Be Be O O Be In O O O In O", "tags": "01101100010001111011011010111101100111011111110010010011101000001100010021211111222212222112121221111122111221211121212122121212122221222111221111111111111111111", "positions_angstrom": [[5.265, 9.789, 6.359], [7.491, 5.792, 9.38], [2.739, 6.862, 12.427], [4.364, 3.748, 6.764], [8.515, 5.126, 10.466], [2.334, 6.623, 14.011], [2.082, 4.79, 7.414], [4.171, 7.804, 8.372], [0.012, 1.104, 7.086], [3.314, 0.741, 13.079], [4.382, 6.175, 8.092], [0.307, 8.926, 6.094], [2.952, 1.602, 7.569], [9.696, 1.876, 13.446], [9.128, 8.141, 11.592], [5.966, 1.219, 13.298], [5.234, 9.519, 14.923], [5.263, 8.869, 7.736], [8.184, 2.673, 9.521], [9.776, 9.46, 12.166], [6.665, 4.502, 8.884], [3.443, 8.027, 11.517], [1.816, 2.945, 9.264], [0.81, 10.486, 6.197], [10.109, 0.214, 13.2], [8.231, 9.89, 6.331], [9.877, 5.921, 13.641], [6.207, 7.134, 11.728], [6.044, 7.121, 14.959], [9.718, 6.823, 12.297], [0.596, 0.721, 8.584], [5.887, 2.741, 12.658], [1.78, 3.095, 12.953], [3.448, 6.298, 5.723], [4.139, 8.991, 5.433], [7.516, 8.113, 12.147], [2.354, 0.354, 11.823], [6.045, 2.902, 11.073], [2.056, 1.378, 8.902], [2.447, 9.241, 11.747], [9.219, 8.145, 9.975], [0.443, 10.323, 14.52], [6.492, 6.821, 10.159], [4.44, 3.328, 13.12], [9.339, 3.792, 9.998], [0.831, 0.813, 12.121], [1.498, 8.148, 5.303], [10.365, 4.466, 8.891], [0.168, 2.989, 12.678], [6.758, 9.815, 5.672], [2.825, 8.132, 7.514], [6.555, 3.034, 9.549], [8.307, 6.558, 8.184], [2.994, 7.885, 5.906], [3.715, 7.858, 9.92], [2.734, 0.778, 10.256], [3.017, 3.566, 13.878], [8.932, 0.849, 6.723], [8.45, 5.716, 14.454], [9.318, 9.075, 5.405], [3.603, 5.219, 6.984], [0.397, 2.699, 6.975], [4.455, 2.186, 7.37], [5.073, 0.924, 6.533], [6.009, 5.851, 12.632], [10.216, 3.091, 11.131], [5.297, 2.321, 8.769], [10.45, 8.149, 7.512], [1.056, 3.74, 8.084], [4.994, 8.186, 12.027], [9.045, 8.014, 8.342], [8.076, 9.159, 7.764], [2.222, 5.79, 22.637], [3.087, 7.687, 15.017], [9.217, 5.789, 22.634], [7.614, 1.639, 14.679], [9.523, 7.174, 18.191], [4.035, 6.215, 18.564], [8.391, 10.462, 13.906], [7.6, 0.837, 18.546], [9.21, 2.98, 22.693], [2.216, 0.539, 22.643], [0.468, 1.831, 22.271], [0.472, 0.577, 20.688], [9.345, 3.268, 17.41], [9.224, 9.668, 21.174], [9.222, 0.54, 22.645], [0.468, 3.304, 20.885], [3.969, 7.079, 22.269], [7.22, 8.311, 17.803], [7.364, 5.589, 16.919], [5.719, 8.229, 22.696], [7.412, 6.431, 18.685], [5.715, 0.539, 22.63], [0.499, 0.648, 18.555], [7.477, 0.572, 20.687], [2.22, 4.417, 21.166], [0.193, 1.714, 16.713], [2.348, 4.708, 19.042], [5.668, 10.208, 18.817], [5.873, 3.849, 16.935], [4.509, 8.009, 17.156], [9.215, 4.414, 21.168], [7.455, 5.826, 20.687], [0.512, 5.855, 18.572], [3.821, 0.748, 18.502], [3.404, 0.145, 16.574], [5.712, 4.419, 21.17], [2.222, 2.981, 22.694], [8.457, 7.958, 15.457], [2.219, 8.231, 22.695], [0.505, 9.707, 16.98], [2.257, 9.915, 19.006], [5.872, 1.912, 15.739], [7.474, 8.55, 20.884], [9.398, 1.901, 18.899], [5.715, 5.787, 22.648], [9.203, 9.914, 19.02], [3.957, 0.57, 20.682], [0.609, 4.406, 17.129], [5.72, 9.661, 21.166], [5.712, 2.979, 22.694], [2.091, 7.076, 18.116], [3.97, 8.546, 20.877], [6.084, 4.578, 15.039], [3.964, 1.83, 22.263], [2.564, 3.472, 17.289], [3.966, 3.294, 20.869], [4.002, 4.934, 16.988], [7.469, 7.079, 22.271], [0.472, 8.55, 20.874], [0.474, 5.827, 20.682], [7.462, 3.299, 20.875], [9.012, 8.858, 17.109], [0.472, 7.083, 22.265], [2.221, 9.667, 21.168], [3.974, 5.823, 20.685], [4.367, 0.828, 14.787], [5.768, 4.858, 18.91], [0.721, 6.585, 14.348], [7.465, 1.833, 22.265], [9.224, 8.229, 22.697], [7.275, 2.707, 17.947], [2.075, 1.964, 18.587], [8.114, 0.254, 16.686], [5.804, 5.796, 14.153], [7.63, 4.302, 14.546], [4.391, 2.548, 17.841], [5.605, 7.36, 19.232], [5.7, 8.562, 18.162], [0.386, 0.412, 15.87], [7.601, 6.56, 15.587], [2.915, 5.128, 14.299], [7.289, 3.255, 13.348], [4.774, 8.019, 15.518], [7.072, 8.889, 14.161], [10.193, 4.397, 13.314], [3.04, 2.721, 15.301], [9.217, 4.699, 18.988], [2.456, 8.726, 16.888], [8.384, 3.278, 15.628]]}, "structure_after_r2SCAN": {"cell_angstrom": [10.5, 10.5, 28.0], "elements": "Si Si O O O Si O Si Si O O Si O O Si O O O O O O Si O O Si Si Si Si O O O Si O O O O Si O Si O O O O O Si O O O Si O O Si O Si O O Si O O O Si O Si O O O O O Si O Si O O O O Hf O Hf O Hf O O Hf O Hf Hf O O Hf O O O Hf O Hf O Hf O O O Hf O Hf O Hf Hf O Hf O O O O O O O O O O O O Hf O O O O Hf Hf O O Hf O O O Hf Hf Hf O Hf O O Hf O O O O Be Be O O Be Be Be O O Be In O O O In O", "tags": "01101100010001111011011010111101100111011111110010010011101000001100010021211111222212222112121221111122111221211121212122121212122221222111221111111111111111111", "positions_angstrom": [[5.265, 9.789, 6.359], [7.493, 5.794, 9.36], [3.002, 6.967, 12.397], [4.364, 3.748, 6.764], [8.507, 5.156, 10.468], [2.578, 6.837, 13.975], [2.082, 4.79, 7.414], [4.171, 7.804, 8.372], [0.012, 1.104, 7.086], [3.519, 0.978, 12.973], [4.382, 6.175, 8.092], [0.307, 8.926, 6.094], [2.952, 1.602, 7.569], [10.02, 2.092, 13.509], [9.343, 8.245, 11.511], [6.25, 1.458, 13.222], [5.464, 9.803, 14.732], [5.263, 8.869, 7.736], [8.227, 2.689, 9.52], [10.001, 9.549, 12.091], [6.665, 4.502, 8.884], [3.63, 8.171, 11.505], [1.803, 2.939, 9.269], [0.81, 10.486, 6.197], [10.258, 0.37, 13.091], [8.231, 9.89, 6.331], [10.166, 6.16, 13.532], [6.366, 7.286, 11.626], [6.315, 7.415, 14.768], [10.022, 6.924, 12.114], [0.596, 0.721, 8.584], [6.135, 2.977, 12.606], [2.031, 3.29, 12.793], [3.448, 6.298, 5.723], [4.139, 8.991, 5.433], [7.728, 8.188, 12.035], [2.529, 0.478, 11.795], [6.097, 3.0, 11.024], [2.056, 1.378, 8.902], [2.647, 9.366, 11.844], [9.329, 8.224, 9.915], [0.479, 10.414, 14.47], [6.542, 6.911, 10.065], [4.686, 3.534, 13.116], [9.354, 3.831, 10.016], [1.004, 0.939, 12.072], [1.498, 8.148, 5.303], [10.365, 4.466, 8.891], [0.394, 3.208, 12.663], [6.758, 9.815, 5.672], [2.825, 8.132, 7.514], [6.588, 3.03, 9.506], [8.307, 6.558, 8.184], [2.994, 7.885, 5.906], [3.76, 7.93, 9.915], [2.832, 0.786, 10.196], [3.22, 3.779, 13.775], [8.932, 0.849, 6.723], [8.704, 6.016, 14.262], [9.318, 9.075, 5.405], [3.603, 5.219, 6.984], [0.397, 2.699, 6.975], [4.455, 2.186, 7.37], [5.073, 0.924, 6.533], [6.122, 6.014, 12.526], [10.261, 3.226, 11.179], [5.297, 2.321, 8.769], [10.45, 8.149, 7.512], [1.056, 3.74, 8.084], [5.207, 8.4, 11.912], [9.045, 8.014, 8.342], [8.076, 9.159, 7.764], [2.682, 6.262, 22.39], [3.38, 7.911, 14.919], [9.678, 6.262, 22.387], [7.953, 1.912, 14.599], [9.989, 7.597, 17.827], [4.507, 6.643, 18.332], [8.552, 10.775, 13.556], [8.048, 1.187, 18.308], [9.671, 3.452, 22.446], [2.677, 1.011, 22.396], [0.929, 2.303, 22.024], [0.933, 1.05, 20.44], [9.766, 3.663, 17.184], [9.684, 10.141, 20.927], [9.683, 1.013, 22.398], [0.928, 3.776, 20.638], [4.43, 7.552, 22.022], [7.695, 8.791, 17.559], [7.717, 6.018, 16.703], [6.179, 8.701, 22.449], [7.896, 6.884, 18.433], [6.175, 1.011, 22.383], [0.935, 1.072, 18.321], [7.938, 1.044, 20.44], [2.681, 4.889, 20.919], [0.574, 2.09, 16.463], [2.777, 5.141, 18.814], [6.113, 10.62, 18.588], [6.298, 4.206, 16.796], [4.921, 8.39, 16.977], [9.675, 4.887, 20.92], [7.916, 6.298, 20.44], [0.948, 6.276, 18.327], [4.259, 1.182, 18.291], [3.792, 0.507, 16.42], [6.173, 4.891, 20.923], [2.682, 3.454, 22.447], [8.722, 8.32, 15.164], [2.68, 8.704, 22.448], [0.953, 10.106, 16.814], [2.704, 10.352, 18.8], [6.203, 2.213, 15.619], [7.934, 9.022, 20.637], [9.842, 2.33, 18.672], [6.175, 6.259, 22.401], [9.644, 10.336, 18.742], [4.418, 1.042, 20.435], [1.028, 4.803, 16.912], [6.18, 10.133, 20.919], [6.172, 3.452, 22.447], [2.53, 7.491, 17.947], [4.431, 9.018, 20.63], [6.4, 4.862, 14.893], [4.425, 2.302, 22.016], [2.979, 3.911, 17.084], [4.427, 3.766, 20.622], [4.44, 5.343, 16.779], [7.929, 7.551, 22.024], [0.933, 9.022, 20.627], [0.934, 6.299, 20.435], [7.922, 3.772, 20.628], [9.456, 9.252, 16.724], [0.933, 7.555, 22.018], [2.681, 10.14, 20.921], [4.434, 6.295, 20.438], [4.671, 1.164, 14.629], [6.211, 5.273, 18.712], [0.957, 6.895, 14.265], [7.925, 2.305, 22.018], [9.685, 8.702, 22.45], [7.701, 3.065, 17.791], [2.499, 2.389, 18.345], [8.548, 0.676, 16.374], [6.045, 6.06, 14.042], [7.911, 4.59, 14.369], [4.799, 2.988, 17.672], [6.098, 7.785, 18.997], [6.161, 8.978, 17.934], [0.732, 0.761, 15.671], [7.889, 6.926, 15.35], [3.047, 5.305, 14.297], [7.566, 3.519, 13.191], [5.079, 8.316, 15.345], [7.258, 9.208, 13.901], [10.535, 4.627, 13.336], [3.284, 2.93, 15.184], [9.641, 5.156, 18.742], [2.861, 9.121, 16.734], [8.683, 3.631, 15.472]]}, "run_times": ["melt and quench of 2 cells with the learned potential PET-MAD, 64 runs (161 atoms): 4,097 to 6,039 s each on 4 vCPUs (AMD EPYC).", "r²SCAN relaxation, 128 runs (161 atoms): 120 to 942 s each on 16 vCPUs (AMD EPYC, Intel Xeon).", "HSE06 single point, 4 runs (161 atoms): 430 to 622 s each on 16 vCPUs (AMD EPYC)."]}